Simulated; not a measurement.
{"formula": "La8RuIr2Pd", "space_group": "P2/m", "property": "plasma frequency and Fermi velocity", "method": {"name": "r²SCAN", "program": "The DFT code and BoltzTraP2 26.3.1", "known_error": "In our tests on 28 metals, its plasma frequencies missed the measured ones by 13% in the median and were mostly too high, most of all in the magnets Fe and FeSn, at 1.7 and 2.6 times the measured."}, "notes": ["BoltzTraP2 interpolated the bands from 2896 irreducible k-points. The sums over the Fermi surface are at 300 K, without spin–orbit coupling. The plasma frequency is Drude's, unscreened. All electrons are taken to have one mean free path λ, which isn't calculated. Correlations that make electrons heavier are left out."], "values": {"plasma_frequency_eV": 2.36, "rms_fermi_velocity_1e5_m_per_s": 2.87, "resistivity_times_mean_free_path_1e-16_ohm_m2": 27.5, "lowest_plasma_frequency_eV": 2.28, "highest_plasma_frequency_eV": 2.45, "resistivity_times_mean_free_path_along_best_axis_1e-16_ohm_m2": 25.8, "resistivity_times_mean_free_path_along_worst_axis_1e-16_ohm_m2": 28.6}, "structure": {"cell": {"a": 6.824, "b": 8.623, "c": 6.854, "beta": 90.6}, "sites": [["La", "2m", 0.2776, 0, 0.6688], ["La", "2n", 0.2857, 0.5, 0.6593], ["La", "4o", 0.2242, 0.239, 0.1656], ["Ru", "1a", 0, 0, 0], ["Ir", "2l", 0.5, 0.2496, 0.5], ["Pd", "1b", 0, 0.5, 0]], "relaxed_in": "r²SCAN", "starting_structure": "a calculated one from the Alexandria database"}, "ground_state": {"method": "r²SCAN", "program": "dft", "energy_above_hull_meV_per_atom": 40, "magnetic_order": "none"}, "notes_on_the_results": {"notes": ["The plasma frequency is 2.45 eV at 14° from the normal to the ab plane, 2.34 at 14° from a and 2.28 along b, with a root mean square of 2.36. On their own k-mesh, these sums have 0.87 states per eV and atom at the Fermi level.", "The resistivity times λ is 25.8 × 10⁻¹⁶ Ω m² at 16° from the normal to the ab plane, 28.4 along b and 28.6 at 16° from a, with a harmonic mean of 27.5."]}, "run_times": {"this_property": ["r²SCAN single point with band energies, 11 runs (12 atoms, 108 k-points): from 22 s to 69 s (both of those: bands at 320 k-points) on 16 vCPUs, summing to 8.3 min.", "BoltzTraP2, band interpolation and Boltzmann transport, 5 runs (12 atoms, 9 bands): from 2 s (65 irreducible k-points) to 50 s (2,896 irreducible k-points) on 4 vCPUs (AMD EPYC), summing to 66 s.", "Together these used 2.3 vCPU-hours."]}}